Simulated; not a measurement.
{"formula": "Sr2Pd4Sb3", "space_group": "Cmce", "property": "relaxed structure and formation energy", "method": {"name": "r²SCAN", "program": "dft", "known_error": "On compounds other than oxides and halides in our tests, it missed measured formation enthalpies by 0.06 eV per atom and volumes by 1.6% on average. Its competing phases and elements may have used any of our builds. Put on one zero, their energies agreed within 0.13 meV per atom in nine of ten, but about one magnetic run in fifty ended in another state."}, "notes": ["A learned potential took the relaxation's first steps, and DFT finished it. No distortion of lower symmetry was looked for, except any that an order of spins or orbitals brings, so the crystal may be unstable against one.", "The values with spin–orbit coupling rest on a further run, with no atom moved. All the others leave it out.", "The hull is built from a list of measured and predicted phases of these elements, in the same method. Most of those were relaxed by a learned potential and then loosely by DFT, which in a few left the potential's cell as it was.", "In our tests the cohesive energies of 22 transition metals missed by 0.4 eV per atom on average, and a compound carries its elements' errors in proportion.", "The states at the Fermi level are averaged over about 0.1 eV.", "A label such as Pd1 counts that element's sites, in the structure's order.", "The formation energy is relative to fcc Sr (ferromagnetic in r²SCAN, unlike the real metal; the moments lower that metal by about 8 meV per Sr atom), fcc Pd (ferromagnetic in r²SCAN, unlike the real metal; the moments lower that metal by about 10 meV per Pd atom) and rhombohedral Sb.", "Our list of phases has no other structure of this formula, so none was compared."], "structure": {"cell": {"a": 6.422, "b": 16.404, "c": 7.554}, "sites": [["Sr", "8f", 0, 0.1025, 0.4124], ["Pd", "8e", 0.25, 0.4281, 0.25], ["Pd", "8f", 0, 0.1721, 0.0062], ["Sb", "4a", 0, 0, 0], ["Sb", "8e", 0.25, 0.2603, 0.25]], "relaxed_in": "r²SCAN", "before_relaxation": {"source": "a calculated one from the Alexandria database", "space_group": "Cmce", "cell": {"a": 6.44, "b": 16.548, "c": 7.621}, "sites": [["Sr", "8f", 0, 0.1021, 0.4102], ["Pd", "8e", 0.25, 0.4286, 0.25], ["Pd", "8f", 0, 0.1709, 0.0065], ["Sb", "4a", 0, 0, 0], ["Sb", "8e", 0.25, 0.2606, 0.25]]}}, "values": {"formation_energy_eV_per_atom": -0.771, "energy_above_hull_meV_per_atom": 79, "cohesive_energy_eV_per_atom": 3.84, "band_gap_eV": 0.0, "states_at_fermi_level_per_eV_per_atom": 0.34, "unenhanced_sommerfeld_coefficient_mJ_per_K2_per_mol_of_atoms": 0.81, "density_g_per_cm3": 8.06, "volume_Å3_per_atom": 22.1, "magnetic_order": "none", "formation_energy_with_spin_orbit_eV_per_atom": -0.765, "band_gap_with_spin_orbit_eV": 0.0, "states_at_fermi_level_with_spin_orbit_per_eV_per_atom": 0.34, "dimensions_of_bonding": 3, "is_polar": false, "nearest_neighbours_Å": {"Pd–Sb": 2.74, "Sr–Pd": 3.06}, "neighbours": {"Sr": "8 Pd at 3.06 to 3.76 Å, 7 Sb at 3.28 to 3.76 Å and 1 Sr at 3.61 Å", "Pd1": "3 Sb (2 at 2.74 and 1 at 2.75 Å), 4 Pd (2 at 3.00 and 2 at 3.21 Å) and 4 Sr (2 at 3.06 and 2 at 3.50 Å)", "Pd2": "5 Sb (2 at 2.75, 1 at 2.82 and 2 at 2.84 Å), 2 Pd at 3.00 Å and 3 Sr (1 at 3.27 and 2 at 3.46 Å)", "Sb1": "6 Pd (4 at 2.74 and 2 at 2.82 Å) and 6 Sr (2 at 3.54 and 4 at 3.68 Å) [icosahedron]", "Sb2": "5 Pd (3 at 2.75 and 2 at 2.84 Å), 2 Sb at 3.21 Å and 4 Sr (2 at 3.28 and 2 at 3.76 Å)"}, "lowest_mixture_of_other_formulas": [{"formula": "SrPd3Sb2", "space_group": "C2/m", "share_of_atoms": 0.667, "formation_energy_eV_per_atom": -0.769, "structure_is_from": "Alexandria"}, {"formula": "SrPdSb", "space_group": "P-6m2", "share_of_atoms": 0.333, "formation_energy_eV_per_atom": -1.013, "structure_is_by_analogy": true}], "energy_above_that_mixture_meV_per_atom": 79}, "notes_on_the_results": {"notes": ["No lower state came from starting with parallel spins."]}, "run_times": {"relaxation_and_ground_state": ["The learned potential PET-MAD, first guess at the structure, which DFT may not use (18 atoms): 14 s on 4 vCPUs (AMD EPYC).", "r²SCAN single point, 2 runs (18 atoms): 32 s (96 k-points, light settings) and 36 s (24 k-points, spin-polarised) on 4 vCPUs (Intel Xeon).", "r²SCAN single point, 3 runs (18 atoms): from 15 s (96 k-points, spin-polarised, light settings) to 30 s (216 k-points) on 16 vCPUs (Intel Xeon), summing to 66 s.", "r²SCAN relaxation (18 atoms, 120 k-points, 5 steps): 26 s on 16 vCPUs (Intel Xeon).", "r²SCAN single point with band energies (18 atoms, 120 k-points, bands at 110 k-points): 38 s on 16 vCPUs (Intel Xeon).", "r²SCAN single point with density of states (18 atoms, 48 k-points, 384-point k-mesh for the density of states): 25 s on 16 vCPUs (Intel Xeon).", "r²SCAN+SOC single point with density of states (18 atoms, 48 k-points, 384-point k-mesh for the density of states): 1.9 min on 16 vCPUs (Intel Xeon).", "Together these used 76 vCPU-minutes."]}}